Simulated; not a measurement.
{"series": "Ions by the loss of CO from MBr2(CO)3, in the gas", "what_changes": "the central atom, M", "about": "These values are gathered from the members' own records, and the series may have further members that aren't given here. A pair of members is compared in the methods that have both. The methods disagree on it if two put it in opposite orders, each by more than any stated margin, and it's otherwise too close to tell if one is within that margin. Signs are counted likewise. A percentage is null where the mean size is within the margin. Agreement between methods doesn't show that they're right.", "quantities": [{"quantity": "the threshold at 0 K of dissociative ionisation, in eV", "methods_and_checks": ["A threshold is the least energy that an electron has to bring for the parts at rest, with no barrier or resonance calculated, and a negative one means that the step gives out energy. Single points in PySCF, in a triple-zeta basis with diffuse functions (quadruple zeta for CCSD(T)), on ωB97X-D3(BJ) structures, with a shared spin–orbit shift and, unless the value is vertical, zero-point energy. A member may never have been made. Each ion has the lowest form that any start reached. Other isomers weren't searched for, and may lie lower. The check that follows covers only the members that are marked as within it. On 16 measured thresholds of dissociative ionisation (of halomethanes, three hydrides and three carbonyls), ωB97M-V is off by a mean of 0.25 eV (2.1%), which passes the limit of 3% that was set beforehand, as do its trends."], "members": [{"member": "e⁻ + MoBr2(CO)3 → MoBr2(CO)2⁺ + CO + 2 e⁻", "note": "The methods disagree on the spin of MoBr2(CO)3: the triplet is lower in ωB97M-V, by up to 0.08 eV. The relaxed MoBr2(CO)3 is taken as the singlet in every method. ωB97M-V lies 0.30 eV outside the other functionals' range for this value, so the main value is unsure. In smaller compounds of transition metals where it did so, CCSD(T) usually lay towards the others.", "ωB97M-V": 9.08, "PBE0-D3(BJ)": 9.45, "r²SCAN-D4": 9.47, "B2GP-PLYP-D3(BJ)": 9.38}, {"member": "e⁻ + RuBr2(CO)3 → RuBr2(CO)2⁺ + CO + 2 e⁻", "note": "The quartet of RuBr2(CO)2⁺ lies too close to its doublet to be sure of its spin.", "ωB97M-V": 10.29, "PBE0-D3(BJ)": 10.37, "r²SCAN-D4": 10.38, "B2GP-PLYP-D3(BJ)": 10.4}], "agreement": {"margin": 0.05, "all methods": {"on_each_member's_sign": {"agree": 2, "disagree": 0}, "on_each_pair's_order": {"agree": 1, "disagree": 0}}, "PBE0-D3(BJ) against ωB97M-V": {"on_each_member's_sign": {"agree": 2, "disagree": 0}, "on_each_pair's_order": {"agree": 1, "disagree": 0}, "mean_difference": 0.225, "mean_absolute_difference_as_percent_of_the_mean_size": 2.3, "mean_absolute_difference_in_changes_between_members_as_percent_of_their_mean_size": 24.0}, "r²SCAN-D4 against ωB97M-V": {"on_each_member's_sign": {"agree": 2, "disagree": 0}, "on_each_pair's_order": {"agree": 1, "disagree": 0}, "mean_difference": 0.24, "mean_absolute_difference_as_percent_of_the_mean_size": 2.5, "mean_absolute_difference_in_changes_between_members_as_percent_of_their_mean_size": 24.8}, "B2GP-PLYP-D3(BJ) against ωB97M-V": {"on_each_member's_sign": {"agree": 2, "disagree": 0}, "on_each_pair's_order": {"agree": 1, "disagree": 0}, "mean_difference": 0.205, "mean_absolute_difference_as_percent_of_the_mean_size": 2.1, "mean_absolute_difference_in_changes_between_members_as_percent_of_their_mean_size": 15.7}}}, {"quantity": "the threshold at 0 K of dissociative attachment, with the electron on what remains, in eV", "methods_and_checks": ["A threshold is the least energy that an electron has to bring for the parts at rest, with no barrier or resonance calculated, and a negative one means that the step gives out energy. Single points in PySCF, in a triple-zeta basis with diffuse functions (quadruple zeta for CCSD(T)), on ωB97X-D3(BJ) structures, with a shared spin–orbit shift and, unless the value is vertical, zero-point energy. A member may never have been made. Each ion has the lowest form that any start reached. Other isomers weren't searched for, and may lie lower. Thresholds of attachment aren't checked against measurements."], "members": [{"member": "e⁻ + MoBr2(CO)3 → MoBr2(CO)2⁻ + CO", "note": "The methods disagree on the spin of MoBr2(CO)3: the triplet is lower in ωB97M-V, by up to 0.08 eV. The relaxed MoBr2(CO)3 is taken as the singlet in every method.", "ωB97M-V": -2.03, "PBE0-D3(BJ)": -1.81, "r²SCAN-D4": -1.77, "B2GP-PLYP-D3(BJ)": -1.93}, {"member": "e⁻ + RuBr2(CO)3 → RuBr2(CO)2⁻ + CO", "ωB97M-V": -2.04, "PBE0-D3(BJ)": -1.78, "r²SCAN-D4": -1.68, "B2GP-PLYP-D3(BJ)": -1.84}], "agreement": {"margin": 0.05, "all methods": {"on_each_member's_sign": {"agree": 2, "disagree": 0}, "on_each_pair's_order": {"agree": 0, "disagree": 0, "too_close_to_tell": 1}}, "PBE0-D3(BJ) against ωB97M-V": {"on_each_member's_sign": {"agree": 2, "disagree": 0}, "on_each_pair's_order": {"agree": 0, "disagree": 0, "too_close_to_tell": 1}, "mean_difference": 0.24, "mean_absolute_difference_as_percent_of_the_mean_size": 11.8, "mean_absolute_difference_in_changes_between_members_as_percent_of_their_mean_size": null}, "r²SCAN-D4 against ωB97M-V": {"on_each_member's_sign": {"agree": 2, "disagree": 0}, "on_each_pair's_order": {"agree": 0, "disagree": 0, "too_close_to_tell": 1}, "mean_difference": 0.31, "mean_absolute_difference_as_percent_of_the_mean_size": 15.2, "mean_absolute_difference_in_changes_between_members_as_percent_of_their_mean_size": null}, "B2GP-PLYP-D3(BJ) against ωB97M-V": {"on_each_member's_sign": {"agree": 2, "disagree": 0}, "on_each_pair's_order": {"agree": 0, "disagree": 0, "too_close_to_tell": 1}, "mean_difference": 0.15, "mean_absolute_difference_as_percent_of_the_mean_size": 7.4, "mean_absolute_difference_in_changes_between_members_as_percent_of_their_mean_size": null}}}]}